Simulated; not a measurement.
{"material": "PtIn₂ with Ag on 1 of 7 Pt sites and Bi on 3 of 14 In sites", "family": "alloyed compounds of solder joints and wire bonds", "design": {"compound": "PtIn2", "pad_additive": "Ag", "pad_percent": 10, "solder_additive": "Bi", "solder_percent": 20}, "formula": "Pt6AgIn11Bi3", "started_from": "a measured structure of the plain compound (source paper unknown; Crystallography Open Database 9009697)", "space_group_of_that_start": "Fm-3m", "method": "r²SCAN, at 0 K, with the cell and atoms relaxed and without spin–orbit coupling", "check_against_measurements": {"summary": "For plain compounds the change of volume passed its check against diffraction, where differences between two missed by 1.6 percentage points (root mean square, 106 crystals), or 2.1 for those of Fe and Co (19). So did an additive's effect on it in alloys without Fe or Co, missing by 0.8 in 10 series. The heat was compared with calorimetry on 52 crystals, and on 11 additions, whose effects it missed by 3.7 kJ for each mole of atoms, against a bar of 2.5, and the energy above rivals is unchecked.", "properties": {"change of volume": {"bar": "missed, with an error in an additive's effect of 1.01 percentage points in alloys with Fe or Co, the only ones that missed, against a bar of 1 and 1.7 for predicting no change", "least_change_taken_as_resolved": "2.2 percentage points"}, "heat of reaction": {"bar": "missed, with an error in a change of 11 kJ for each mole of atoms, against a bar of 8 and 27 for predicting no change", "least_change_taken_as_resolved": "11.1 kJ/mol of atoms"}}}, "warnings": "The compound is in the lowest of the ordered structures that were tried, which isn't always the one that is known, and it may form only when hot or under pressure. Most measured compounds of Cu, Ni, Fe and Co give out more heat than is calculated, so a positive heat needn't mean that one doesn't form. The rivals are the elements and a list of binary compounds, calculated in the same way, with no solid solutions or ternary compounds. Phonons aren't tested.", "volume_change_on_forming_from_the_solid_elements_percent": -4.13, "heat_of_formation_kJ_per_mole_of_atoms": -42.62, "energy_above_its_rivals_kJ_per_mole_of_atoms": 5.38, "rivals_lowest_mixture_by_shares_of_the_atoms": {"Ag": 0.048, "Bi": 0.095, "PtBi2": 0.071, "PtIn2": 0.786}, "largest_move_of_an_atom_on_relaxing_angstrom": 0.26, "largest_strain_of_the_cells_shape_percent": 0.3, "passes_the_test_of_stability": false, "test_of_stability": "On relaxing, no atom moves by over 0.6 Å and the cell's shape strains by at most 12%. The crystal also lies at most 5 kJ for each mole of atoms above its rivals, or, if the compound without additives already lies above its own rivals, at most 5 kJ more than that.", "volume_cubic_angstrom_per_atom": 23.218, "density_g_per_cm3": 10.79, "structure_before_relaxing": {"cell_angstrom": [[7.9971, 0.0, 0.0], [-1.3328, 7.8852, 0.0], [-1.3328, -1.577, 7.7259]], "symbols": ["Ag", "Bi", "In", "Pt", "In", "In", "Pt", "Bi", "In", "Pt", "Bi", "In", "Pt", "In", "In", "Pt", "In", "In", "Pt", "In", "In"], "fractional_positions": [[0.0, 0.0, 0.0], [0.67857, 0.96429, 0.10714], [0.03571, 0.89286, 0.32143], [0.85714, 0.42857, 0.71429], [0.53571, 0.39286, 0.82143], [0.89286, 0.32143, 0.03571], [0.57143, 0.28571, 0.14286], [0.25, 0.25, 0.25], [0.60714, 0.17857, 0.46429], [0.28571, 0.14286, 0.57143], [0.96429, 0.10714, 0.67857], [0.32143, 0.03571, 0.89286], [0.71429, 0.85714, 0.42857], [0.39286, 0.82143, 0.53571], [0.75, 0.75, 0.75], [0.42857, 0.71429, 0.85714], [0.10714, 0.67857, 0.96429], [0.46429, 0.60714, 0.17857], [0.14286, 0.57143, 0.28571], [0.82143, 0.53571, 0.39286], [0.17857, 0.46429, 0.60714]]}, "structure_after_relaxing": {"cell_angstrom": [[8.0063, -0.0165, -0.002], [-1.3507, 7.9006, -0.012], [-1.3331, -1.5889, 7.7138]], "symbols": ["Ag", "Bi", "In", "Pt", "In", "In", "Pt", "Bi", "In", "Pt", "Bi", "In", "Pt", "In", "In", "Pt", "In", "In", "Pt", "In", "In"], "fractional_positions": [[0.00432, -0.01505, -0.00342], [0.68206, 0.96784, 0.11086], [0.03907, 0.87947, 0.33327], [0.85598, 0.43308, 0.71204], [0.5288, 0.39321, 0.82111], [0.88096, 0.35035, 0.0365], [0.57213, 0.29282, 0.14281], [0.24744, 0.25013, 0.24981], [0.60425, 0.18293, 0.46933], [0.29003, 0.14197, 0.57317], [0.96429, 0.11186, 0.67956], [0.33432, 0.03213, 0.88356], [0.71123, 0.85407, 0.43091], [0.39608, 0.82141, 0.53375], [0.73591, 0.73204, 0.73628], [0.42747, 0.71054, 0.85556], [0.11622, 0.67105, 0.96409], [0.46619, 0.6085, 0.18047], [0.14292, 0.57329, 0.28712], [0.81997, 0.53431, 0.3947], [0.18039, 0.47408, 0.60853]]}, "additives_sites": "One ordered arrangement, the lowest that the learned potential PET-MAD found on relaxing candidates. It also gave the starting volume.", "run_times": ["search of arrangements with the learned potential PET-MAD (21 atoms): 54 s on 16 vCPUs (AMD EPYC).", "r²SCAN relaxation of the cell, 2 runs (21 atoms): 683 to 1,366 s each on 16 vCPUs (Intel Xeon).", "r²SCAN bands in the DFT code (21 atoms): 237 s on 16 vCPUs (Intel Xeon)."]}